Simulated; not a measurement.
{"formula": "YZr2Fe", "space_group": "Immm", "property": "magnetic ground state among collinear orders", "method": {"name": "r²SCAN", "program": "dft", "known_error": "On metals of V to Ni other than oxides and halides in our tests, it told rightly whether a magnet has a net moment or is an antiferromagnet in 82 of 96, made strong magnets' net moments 14% too large on average, and gave moments to 13 of 22 that have no magnetic order. Its competing phases and elements may have used any of our builds. Put on one zero, their energies agreed within 0.13 meV per atom in nine of ten, but about one magnetic run in fifty ended in another state."}, "notes": ["The moments are spins alone, and a site's is that within a sphere whose radius is about 0.4 of its atom's shortest bond.", "r²SCAN puts the magnetic metals Cr, Fe and Co too low in energy beside many of their compounds, so one that has been made can seem unstable, most of all where that element is among its competing phases.", "Plain r²SCAN's moments in the antiferromagnetic metals that we tested were about right where the measured ones are large, but 1 to 2 μB too high where those are about 2 μB or less. Plain r²SCAN also gives moments, small or large, to many metals that have no magnetic order."], "caution": "Some of these results are doubtful; see the notes after them.", "values": {"magnetic_order": "antiferromagnetic", "kind_of_order_is_decided_in_this_method": true, "net_moment_μB_per_formula_unit": 0.0, "site_moments_μB": {"Y": [0.19, -0.19], "Zr": [0.21, -0.21], "Fe": [1.76, -1.76]}, "list_of_orders": [{"order": "the ground state's order (spins opposed in none of the Fe–Fe pairs at 3.35 Å, none at 5.13 Å and all at 5.91 Å)", "energy_meV_per_magnetic_atom": -32}, {"order": "spins opposed in none of the Fe–Fe pairs at 3.35 Å, all at 5.13 Å and half at 5.91 Å", "energy_meV_per_magnetic_atom": -21}, {"order": "parallel spins on Fe (1.3 μB on Fe)", "energy_meV_per_magnetic_atom": 0}, {"order": "spins opposed in half of the Fe–Fe pairs at 3.35 Å, none at 5.13 Å and 3/4 at 5.91 Å (1.4 μB on Fe)", "energy_meV_per_magnetic_atom": 21}, {"order": "spins opposed in all of the Fe–Fe pairs at 3.35 Å, all at 5.13 Å and half at 5.91 Å (1.3 μB on Fe)", "energy_meV_per_magnetic_atom": 35}]}, "structure": {"cell": {"a": 3.348, "b": 5.099, "c": 10.22}, "sites": [["Y", "2a", 0, 0, 0], ["Zr", "4j", 0.5, 0, 0.2973], ["Fe", "2c", 0.5, 0.5, 0]], "relaxed_in": "r²SCAN", "starting_structure": "a calculated one from the Alexandria database"}, "ground_state": {"method": "r²SCAN", "program": "dft", "energy_above_hull_meV_per_atom": 165}, "notes_on_the_results": {"notes": ["By their coarse meshes of k-points, the list's energies can be several meV off.", "Spins are parallel out to 5.10 Å, and opposed in all of the Fe–Fe pairs at 5.95 Å and in none at 6.10 Å. The spins form alternating (001) layers, 5.1 Å apart.", "This is the lowest state found from 13 collinear starts. The list's distances and energies, per Fe, are from rougher runs with fewer k-points, on the structure relaxed from parallel spins. With the two compared states relaxed and with the full k-points, this state lies 41 meV per Fe below the state whose large Fe spins are parallel. The list leaves out further states, from +37 up."]}}